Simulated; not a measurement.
{"formula": "ErCrO3", "space_group": "Pnma", "property": "magnetic ordering temperature, exchange couplings and magnons", "method": {"name": "r²SCAN+U (U = 1 eV on Cr) fit to collinear orders' energies, with a classical Monte Carlo", "program": "Our DFT code and UppASD 6.0.2", "known_error": "On oxides and fluorides with a U it was mostly too low, and came within a quarter of the measured ordering temperature for 7 of 9 in our first test but only 1 of 11 in a second, where it gave 0.1 to 2 times the measured one, and it was far too high for a ferromagnetic iodide."}, "notes": ["The couplings are from the energies of collinear orders, with the relaxed crystal held. 20 runs were made, in cells of up to 40 atoms. The k-meshes have 24 to 54 points.", "The magnons are from linear spin-wave theory without anisotropy.", "The Curie–Weiss temperature is much rougher than an ordering temperature, and can have the wrong sign where couplings compete.", "A coupling's neighbours are the number of such pairs that an atom of its first site has, on average.", "With the same couplings, quantum spins S would have mean-field and Curie–Weiss temperatures (S + 1)/S times as large as these classical ones.", "With a U the couplings and magnons may still be too strong. Classical spins order too low, which can hide that in the temperature.", "The remaining notes are on the crystal's structure and ground state.", "Er is calculated as trivalent, with its 4f electrons held in the core, so their moment and levels are left out. Its PAW file is pslibrary's, regenerated with an added f projector that was set by agreement with VASP.", "In our tests on oxides, the gap in r²SCAN with a U missed measured ones by 0.5 eV on average, and was about as often too wide as too narrow.", "r²SCAN+U can choose the wrong magnetic order, or give one to a crystal that really has none."], "caution": "The crystal's structure or ground state is in some doubt; see the notes after the results.", "structure": {"cell": {"a": 5.515, "b": 7.496, "c": 5.191}, "sites": [["Er", "4c", 0.0709, 0.25, 0.4799], ["Cr", "4a", 0, 0, 0], ["O", "4c", 0.4602, 0.25, 0.6134], ["O", "8d", 0.1964, 0.5574, 0.6908]], "relaxed_in": "r²SCAN+U (U = 1 eV on Cr)", "starting_structure": "a measured one from the Crystallography Open Database"}, "values": {"neel_temperature_without_4f_moments_K": 61, "mean_field_temperature_without_4f_moments_K": 86, "curie_weiss_temperature_without_4f_moments_K": -89, "model_keeps_the_order": true, "magnon_bandwidth_meV": 16, "fastest_magnon_speed_km_per_s": 5.4, "slowest_magnon_speed_km_per_s": 4.3, "mean_spins_with_what_they_induce_μB": {"Cr": 3.0}, "chief_couplings": [{"pair": "Cr–Cr", "distance_Å": 3.75, "neighbours": 2, "spins": "opposed", "J_meV": -2.53}, {"pair": "Cr–Cr", "distance_Å": 3.79, "neighbours": 4, "spins": "opposed", "J_meV": -4.37}, {"pair": "Cr–Cr", "distance_Å": 5.19, "neighbours": 2, "spins": "parallel", "J_meV": 0.08}, {"pair": "Cr–Cr", "distance_Å": 5.33, "neighbours": 4, "spins": "parallel", "J_meV": -0.13}, {"pair": "Cr–Cr", "distance_Å": 5.33, "neighbours": 4, "spins": "parallel", "J_meV": -0.04}, {"pair": "Cr–Cr", "distance_Å": 5.52, "neighbours": 2, "spins": "parallel", "J_meV": -0.23}, {"pair": "Cr–Cr", "distance_Å": 6.4, "neighbours": 4, "spins": "opposed", "J_meV": -0.02}, {"pair": "Cr–Cr", "distance_Å": 7.5, "neighbours": 2, "spins": "parallel", "J_meV": 0.15}, {"pair": "Cr–Cr", "distance_Å": 7.57, "neighbours": 2, "spins": "parallel", "J_meV": 0.14}]}, "measured": ["The measured magnetic order of its Cr atoms is antiferromagnetic, at 5 K, by magnetisation, on a powder (Tiwari et al., arXiv:1405.5636, 2014).", "The measured Néel temperature of its Cr atoms is 133 K, by magnetisation, on a powder (Tiwari et al., arXiv:1405.5636, 2014).", "A real order can be non-collinear, or repeat over a longer distance than any of the few arrangements that are calculated."], "ground_state": {"method": "r²SCAN+U", "program": "our DFT code", "energy_above_hull_meV_per_atom": 0, "magnetic_order_without_4f_moments": "antiferromagnetic"}, "notes_on_the_results": {"notes": ["They are fitted to E = −Σ J e·e over pairs of unit vectors, so a positive J favours parallel spins. There are 10 couplings, out to 7.6 Å, which take in those of longer bonds. Of the couplings, 1 is too small to tell from none, and taken as none. The fit misses the energies by 0.03 meV per spin, where those energies span 23 meV per spin. The 4f spins of Er are left out, since those electrons are held in the core. So these results are for the other spins alone. In the real crystal the 4f spins couple to those, which can change the order, its temperature and its magnons, most where the other spins' own couplings are weak.", "All of one atom's couplings add up to: Cr +22.2 meV. In such a sum each counts as positive where it favours this order. In the model, parallel spins lie 23 meV per spin above this order, with the structure held.", "In the model this order is stable against every small turn, so no spiral, canting or other order lies lower.", "The remaining notes are on the crystal's structure and ground state.", "Learned potentials relaxed some other structures of this formula and put them higher, and DFT didn't calculate them, so one may still be lower."]}, "run_times": {"this_property": ["Our DFT code, r²SCAN+U single point, 4 runs (20 atoms, 54 k-points, spin-polarised): 26 to 33 s each on 4 vCPUs (AMD EPYC), summing to 2.0 min.", "Our DFT code, r²SCAN+U single point, 16 runs (40 atoms, spin-polarised): from 13 s (3×3×3 k-mesh) to 51 s (24 k-points) on 16 vCPUs, summing to 6.6 min.", "UppASD, classical Heisenberg Monte Carlo temperature scan with the model's ground state and spin waves (4 spins and 52 couplings per cell, supercells of some thousands of spins): 22 s on 16 vCPUs (AMD EPYC).", "Together these used 2.0 vCPU-hours."]}}